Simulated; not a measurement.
{"formula": "K3Ta2AsS11", "space_group": "Cc", "property": "the band gap in LAK, TASK, mTASK or HLE17, semilocal stand-ins for a hybrid", "method": {"name": "a meta-GGA made for gaps, starting from the crystal as relaxed in r²SCAN", "program": "VASP 6.6.1", "settings": {"functional": "mTASK"}, "run_in": "mTASK", "in_general": "Each meta-GGA is self-consistent on the ground state's structure and magnetic order, without spin–orbit coupling. Against measured gaps, our mean signed errors for s–p semiconductors and for insulators over 4.5 eV were: TASK +0.1 and −0.5 eV, mTASK +0.4 and +0.5, LAK −0.2 and −2.4, HLE17 −0.3 and −1.7, and r²SCAN −0.6 and −2.5. All were low for oxides with empty d shells, and TASK averaged −0.7 in oxides and fluorides. VASP gives the levels, and our own scripts find the band edges. Any check in GPAW calls Libxc through a wrapper of our own for LAK and HLE17, and makes some of its PAW files afresh."}, "values": {"band_gap_in_mTASK_in_eV": 2.81, "excess_of_the_least_direct_gap_over_the_band_gap_in_mTASK_in_eV": 0.04}, "structure": {"cell": {"a": 14.444, "b": 12.679, "c": 9.607, "beta": 99.81}, "sites": [["K", "4a", 0, 0.0661, 0], ["K", "4a", 0.1236, 0.413, 0.7592], ["K", "4a", 0.2455, 0.0709, 0.6598], ["Ta", "4a", 0.1998, 0.23, 0.2801], ["Ta", "4a", 0.3892, 0.2914, 0.098], ["As", "4a", 0.4626, 0.1496, 0.8344], ["S", "4a", 0.0368, 0.1667, 0.6865], ["S", "4a", 0.0974, 0.3024, 0.0721], ["S", "4a", 0.1176, 0.3488, 0.4263], ["S", "4a", 0.1327, 0.0803, 0.3324], ["S", "4a", 0.2048, 0.2047, 0.0263], ["S", "4a", 0.3028, 0.4562, 0.0386], ["S", "4a", 0.3077, 0.4066, 0.2444], ["S", "4a", 0.3315, 0.2506, 0.4795], ["S", "4a", 0.3668, 0.1666, 0.3103], ["S", "4a", 0.4001, 0.3104, 0.844], ["S", "4a", 0.4066, 0.0993, 0.0324]], "relaxed_in": "r²SCAN", "starting_structure": "a measured one from the Crystallography Open Database"}, "notes_on_the_results": {"notes": ["Band gap in mTASK, by VASP, on the structure that r²SCAN gave: 2.81 eV, indirect, from the zone-boundary point k = (1, 0, 0) to a point near k = (0.81, 0.06, 0.41). At their nearest, the two edges' k-points lie 0.27 Å⁻¹ apart. The least direct gap is 2.86 eV, at a point near k = (0.6, 0.07, 0.4). Here k is in the reciprocal axes of the conventional cell.", "Band gap in r²SCAN itself, by our DFT code in the ground state: 2.13 eV, indirect, from the zone-boundary point k = (1, 0, 0) to a point near k = (0.86, 0, −0.58)."]}, "run_times": {"this_calculation": ["VASP, mTASK ground state and band-edge search (34 atoms, 12 k-points): 36 min on 16 vCPUs (Intel Xeon)."]}}